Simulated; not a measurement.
{"formula": "Sb2S3", "space_group": "C2/m", "property": "point defect", "of": {"defect": "interstitial H"}, "method": {"name": "r²SCAN+rVV10 supercell at one k-point, searched from several starting structures in PBEsol, corrected for its size, and set against HSE06's band edges", "program": "VASP 6.6.1, with our DFT code for the band edges and the permittivity, and pydefect 0.10.1 for the correction", "known_error": "Hydrogen's levels were 0.07 eV from measured ones on average in eight semiconductors; formation energies were 0.5 eV off for Schottky and Frenkel pairs, nearly all in halides, and a like calculation of neutral oxygen vacancies was 0.8 eV off."}, "notes": ["Charges from +1 to −1 were calculated, in a supercell of 50 atoms whose images lie 9.5 Å apart. There, at one mean-value k-point, away from Γ, VASP relaxed twelve defect structures with PBEsol, and then, with r²SCAN+rVV10, the best at each charge that the defect held. A relaxation stops, often at its first step in the second functional, once it is predicted to gain under 4 meV more in the first or 8 meV in the second, and that gain is counted. One that runs out of steps may have up to 50 meV left. The size correction (after Kumagai and Oba) uses a static permittivity of 7 to 92 by axis.", "Only its likeliest places were calculated, so a lower one may have been missed. Only the nearest neighbours are listed, so longer bonds may be left out.", "The remaining notes are on the crystal's structure and ground state.", "The gap in r²SCAN+rVV10 is typically 20 to 30% too narrow, by our tests."], "caution": "The crystal's structure or ground state is in some doubt; see the notes after the results.", "values": {"host_band_gap_eV": 1.76, "stable_charges": [1, -1], "transition_levels": [{"charges": "+1/-1", "above_valence_band_eV": 1.3, "below_conduction_band_eV": 0.46}], "formation_energy_with_fermi_level_at_valence_band_top_eV": {"+1": -0.04, "-1": 2.56}, "formation_energy_with_fermi_level_in_mid_gap_eV": 0.84, "growth_for_these_energies": {"favours_the_defect": "most", "chemical_potentials_from_elements_at_0_K_eV": {"H": -0.71}, "in_equilibrium_with": ["H₂ gas at 1000 K and 1 bar"]}}, "structure": {"cell": {"a": 14.374, "b": 3.793, "c": 9.482, "beta": 97.82}, "sites": [["Sb", "4i", 0.0068, 0, 0.2928], ["Sb", "4i", 0.2461, 0, 0.6832], ["S", "4i", 0.1509, 0, 0.1715], ["S", "4i", 0.3533, 0, 0.5034], ["S", "4i", 0.4301, 0, 0.1468]], "relaxed_in": "r²SCAN+rVV10", "starting_structure": "a guess, made by putting other elements into another crystal's structure, and relaxing or resizing it with learned potentials"}, "ground_state": {"method": "r²SCAN+rVV10", "program": "our DFT code", "energy_above_hull_meV_per_atom": 41, "magnetic_order": "none"}, "notes_on_the_results": {"notes": ["Aligned by the mean electrostatic potential, HSE06's valence-band top lies 0.26 eV below r²SCAN+rVV10's, and its conduction-band bottom 0.16 eV above r²SCAN+rVV10's, whose gap is 1.34 eV with the supercell's settings. These values leave out spin–orbit coupling, which narrows the ground state's gap by 0.04 eV. Unless it is said below, a deep level stays put while those edges move, so its depth changes by that edge's shift.", "The level (+1/−1) takes more than one electron at once (negative U), and there the charge 0 lies 0.45 eV higher by a hydrogen-like estimate.", "At a charge of +1, it has 1 S at 1.33 Å. At a charge of −1, it has 1 Sb at 1.72 Å, and one Sb atom has moved 0.8 Å towards it.", "H₂ is taken as no richer than at 1000 K and 1 bar, and all else is at 0 K. Steam and hydrogen's other gaseous compounds are counted only as solids at 0 K, so in a crystal that hydrogen reduces easily the true formation energy is higher. With the Fermi level less than 0.04 eV above the valence-band top its energy is below zero, so it would form until it had pushed the Fermi level back.", "The remaining notes are on the crystal's structure and ground state.", "Started from a learned potential's guess instead, DFT relaxes the crystal into another form, with space group C2/m and 24.91 Å³ per atom, which is 13 meV per atom lower.", "The crystal lies 41 meV per atom above another structure of this formula, one from the Materials Project in space group Pnma."]}, "run_times": {"this_property": ["Our DFT code, r²SCAN single point, 2 runs (10 atoms): 8 s (40 k-points) and 14 s (144 k-points) on 4 vCPUs (AMD EPYC).", "Our DFT code, r²SCAN single point with band energies (10 atoms, 40 k-points, bands at 98 k-points): 8 s on 16 vCPUs (AMD EPYC).", "Our DFT code, r²SCAN single point with band energies, 4 runs (10 atoms): from 8 s (40 k-points, bands at 10 k-points) to 21 s (80 k-points, bands at 4 k-points) on 4 vCPUs (AMD EPYC), summing to 55 s.", "Our DFT code, HSE06 single point with band energies (10 atoms, 60 k-points, bands at 6 k-points): 2.8 min on 16 vCPUs (AMD EPYC).", "Our DFT code, r²SCAN DFPT Γ-point phonons, permittivity and Born charges with their ground state (10 atoms, 108 k-points, further k-points of its own for the field's response): 50 s on 16 vCPUs (AMD EPYC).", "Our DFT code, r²SCAN DFPT Γ-point phonons with their ground state (10 atoms, 432 k-points): 79 s on 16 vCPUs (AMD EPYC).", "pydefect, finite-size charge corrections, 12 runs: 3 to 4 s each on 4 vCPUs (AMD EPYC), summing to 42 s.", "Its runs, timed or not, include those on the perfect crystal, and any on an element, but not those behind its hull of competing phases."]}}